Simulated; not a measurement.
{"formula": "SrAl2Te4", "space_group": "I422", "property": "refractive index and optical absorption", "method": {"name": "r²SCAN+rVV10 by independent particles, moved to HSE06's gap, without excitons, local fields, phonons or spin–orbit coupling", "program": "dft", "known_error": "In our tests on 54 crystals with direct gaps over 1.2 eV, it missed the refractive index measured below the gap by 3% on average, while Abbe numbers were about a quarter too high, and absorption near the edge was often only half the measured."}, "notes": ["If p, d or f levels of Te form a band edge, spin–orbit coupling mixes them, which can brighten a weak or forbidden transition, though not one that parity forbids.", "The onsets share the error of HSE06's gap. In our tests on 150 semiconductors to which it gave 1 to 4 eV, HSE06 missed the measured gap by 0.3 eV on average, and was up to about 1 eV too narrow in ionic ones.", "Coordinates of k are in the reciprocal axes of the conventional cell.", "The remaining notes are on the crystal's structure and ground state.", "The gap in r²SCAN+rVV10 is typically 20 to 30% too narrow, by our tests.", "With spin–orbit coupling a gap in r²SCAN+rVV10 is usually too narrow, so it needn't be nearer the real one than the gap without."], "caution": "The crystal's structure or ground state is in some doubt; see the notes after the results.", "values": {"refractive_index_at_long_wavelengths": 2.6, "electronic_permittivity": 6.77, "refractive_index_at_589_nm": 2.82, "refractive_index_at_589_nm_by_polarisation": {"across c": 2.73, "along c": 2.99}, "birefringence_at_long_wavelengths": 0.198, "birefringence_at_589_nm": 0.259, "abbe_number": null, "onset_of_direct_absorption_at_1_per_μm_eV": 3.1, "onset_above_band_gap_eV": 0.95, "onset_of_direct_absorption_at_10_per_μm_eV": 3.33, "direct_absorption_at_589_nm_per_μm": 0, "efficiency_of_an_ideal_solar_cell_0.5_μm_thick_by_direct_absorption_percent": 3.2}, "structure": {"cell": {"a": 8.312, "c": 6.688}, "sites": [["Sr", "2a", 0, 0, 0], ["Al", "4c", 0, 0.5, 0], ["Te", "8j", 0.1727, 0.6727, 0.25]], "relaxed_in": "r²SCAN+rVV10", "starting_structure": "a calculated one from the Materials Project"}, "ground_state": {"method": "r²SCAN+rVV10", "program": "dft", "energy_above_hull_meV_per_atom": 13, "magnetic_order": "none"}, "notes_on_the_results": {"notes": ["Every transition is moved up by 0.36 eV, which makes the least direct gap 2.32 eV, as in HSE06. The band gap in HSE06 is 2.15 eV, and without phonons nothing is absorbed between the two.", "The transition across r²SCAN+rVV10's least direct gap, at the zone-boundary point k = (1, 0, 0), is forbidden or nearly so: its Kane energy 2|p|²/m is under 0.01 eV. The first transition at that point whose mean Kane energy is 1 eV or more lies 1.40 eV higher.", "Direct absorption that is under 1 per μm, but can still matter in a thick piece, begins at the least direct gap of 2.32 eV.", "The polarisations' onsets lie close together: their spread, from where one reaches 1 per μm to where all do, is 0.01 eV.", "Up to 9 eV, the mean ε₂, smoothed by 0.1 eV, has a peak of 16 at 5.1 eV.", "The mean index rises by 0.1978 from 656 to 486 nm, for an Abbe number of 9.2, which doesn't count, since the crystal absorbs at or near those wavelengths.", "Sunlight (AM1.5G) offers 11.5 mA/cm² above the band gap of 2.15 eV, of which a film 500 nm thick on a mirror, with no reflection at its front, absorbs 1.9 by direct transitions. With only the radiative loss of a perfect absorber with that gap, a film's efficiency would be 3.2%.", "Spin–orbit coupling, which is left out, narrows the band gap by 0.22 eV, but hardly changes the least direct one.", "The remaining notes are on the crystal's structure and ground state.", "The crystal lies 13 meV per atom above another structure of this formula, one built by analogy with a form of BaAl₂Te₄, in space group P4/nbm."]}, "run_times": {"this_property": ["HSE06 single point with band energies (7 atoms, 45 k-points, bands at 5 k-points): 24 s on 16 vCPUs (AMD EPYC).", "r²SCAN+rVV10 single point with independent-particle optics (7 atoms, 96 k-points, 48-point k-mesh for the optics, 86 bands, k·p interpolation between the k-points): 39 s on 4 vCPUs (AMD EPYC).", "r²SCAN+rVV10 single point with independent-particle optics (7 atoms, 96 k-points, 1 k-point for the optics, 20 empty bands): 21 s on 4 vCPUs (AMD EPYC).", "Together these used 10 vCPU-minutes."]}}